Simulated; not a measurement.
{"formula": "RuRh5Pd2", "space_group": "I4/mmm", "property": "optical response and colour of a metal", "method": {"name": "r²SCAN", "program": "dft", "known_error": "In our tests on 21 metals, its reflectance near 633 nm missed the measured one by 4 percentage points in the median, but by 19 to 28 in copper, TiN and AuAl₂, and in an earlier test by 38 in VN."}, "notes": ["The spectrum is that of independent particles, without local fields or spin–orbit coupling. The free electrons' damping isn't calculated, but taken as 0.1 eV. The transitions between bands are smeared by 0.1 eV, and their lifetimes, which would smooth peaks and dips, are left out.", "A reflectance is a flat surface's at normal incidence, and the colour is that of its mirror reflection in daylight. They and ε are means over polarisations. The film is free-standing and has that mean ε, and the sunlight is AM1.5G. The sphere is far smaller than the wavelength, and a value for a range is a mean over photon energy. The dip is the lowest clear local minimum from 390 to 750 nm, and its place is only rough.", "The lowest plasmon is taken as the first energy at which ε₁ rises through zero with an ε₂ under 2, or under 5 if that zero is sharp. The strongest peak of energy loss can lie far higher. Over 8 eV ε₁ often grazes zero, so the plasmon can be many eV wide, and another zero could have counted. Its energy hasn't been tested against measurement."], "structure": {"cell": {"a": 3.818, "c": 15.358}, "sites": [["Ru", "2a", 0, 0, 0], ["Rh", "2b", 0, 0, 0.5], ["Rh", "8g", 0, 0.5, 0.1195], ["Pd", "4e", 0, 0, 0.2513]], "relaxed_in": "r²SCAN", "starting_structure": "a calculated one from the Alexandria database"}, "values": {"unscreened_plasma_energy_of_free_electrons_eV": 6.46, "least_unscreened_plasma_energy_over_polarisations_eV": 5.57, "polarisation_of_plasmon_and_onset": "across c", "lowest_plasmon_eV": 8.8, "interband_onset_eV": null, "reflectance_percent": {"450 nm": 76, "550 nm": 80, "633 nm": 81, "650 nm": 81}, "permittivity_at_633_nm": {"ε1": -33, "ε2": 31}, "dip_in_reflectance": {"wavelength_nm": 410, "reflectance_percent": 75}, "interband_ε2": {"0.5 eV": 270, "0.75 eV": 160, "1 eV": 90, "1.25 eV": 58, "1.5 eV": 44, "2 eV": 29, "3 eV": 16, "5 eV": 3.9}, "plasmonic_quality_−ε1/ε2_at_633_nm": 1.1, "colour_CIELAB": {"L*": 92, "a*": 0, "b*": 3, "C*": 3}, "sunlight_absorbed_by_an_opaque_piece_percent": 17, "daylight_through_a_10_nm_film_percent": 11, "width_of_hyperbolic_range_eV": 0.0, "absorption_of_a_small_sphere_in_water_um2_per_um3": {"400 to 700 nm": 6.8, "700 to 1350 nm": 1.3}, "mean_interband_ε2_from_800_to_2500_nm": 111}, "ground_state": {"method": "r²SCAN", "program": "dft", "energy_above_hull_meV_per_atom": 45, "magnetic_order": "none"}, "notes_on_the_results": {"notes": ["The free electrons' plasma energy is 6.46 eV (6.9 across c and 5.6 along c). The plasmon is given for light polarised across c, where the crystal conducts best. With the transitions between bands, the lowest plasmon lies at 8.80 eV, where that polarisation's ε₁ rises through zero and ε₂, with the free electrons' part, is 1.3.", "For light polarised across c, the ε₂ of the transitions between bands is already over 1 at 0.3 eV, the lowest energy that is looked at, so no onset is given. A clear window, in which it stays under 1 just above the plasmon, is looked for only where the plasmon lies under 5 eV.", "At 633 nm, depending on the polarisation, it reflects 82% across c and 79% along c, a contrast of 3 points.", "The absorption of a small sphere of it in water has no strong, clear peak between 0.5 and 5 eV, but rises to 93 μm² per μm³ by 5 eV. The sphere's plasmon needs ε₁ near −3.5 and a small ε₂."]}, "run_times": {"this_property": ["r²SCAN single point with independent-particle optics (8 atoms, 512 k-points, 148 bands, k·p interpolation between the k-points): 2.4 min on 4 vCPUs (AMD EPYC)."]}}